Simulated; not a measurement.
{"formula": "CrSnSbO6", "space_group": "P4_2nm", "property": "orbital make-up of the electronic states", "method": {"name": "r²SCAN+U (U = 1 eV on Cr), with Löwdin's projections of the states", "program": "our DFT code", "known_error": "In our tests on eleven compounds of Cr to Ni, VASP's U, which acts on other orbitals than our DFT code's, gave the d states 1 to 9 points more of the valence edge, in one made the lowest empty state another band's, and moved the d states' centre up by up to 0.4 eV and the anion's p down by up to 0.6 in the five where those were compared, while another choice of orbitals often changes a share by 10 to 60% of itself."}, "notes": ["Our DFT code projects the states on free atoms' orbitals, made orthogonal by Löwdin's method, and our own script averages over energy, so counts and shares are approximate.", "A shell's centre is the mean energy of the middle 80% of its filled states, over all its element's atoms, and its marks are the means around their 10% and 90% points. Its count includes its share of the bonds, so a formally empty shell has one too.", "What a shell has below the lowest energy that is counted, as in the 2s bands of N, O and F, is left out, so its count can be short.", "Energies are from the valence-band top, and states are counted down to −12 eV, or −17 for Sn 5s and Sb 5s. A shell may have gaps between its marks, so its centre is a mean and needn't be a level. Weight in a distant band can pull a mark far out, and the centre too.", "The U lowers the filled states of the shell that it acts on and raises the empty ones, so these figures depend on its size.", "The shares of the highest filled and the lowest empty state are means over any states that are degenerate with them. Those within 0.3 eV can differ, since a flatter band nearby can outweigh that state.", "The rest of the states lies in shells that aren't named, such as most elements' outer s, or in no orbital, as between the atoms. At the lowest empty state it is so large that the named shells are a poor description. Most metals' empty p shells aren't projected on, so their neighbours' counts and shares take in part of that weight.", "These states are calculated without spin–orbit coupling, which would split Sb 5p and Sn 5p.", "The remaining notes are on the crystal's structure and ground state.", "In our tests on oxides, the gap in r²SCAN with a U missed measured ones by 0.5 eV on average, and was about as often too wide as too narrow.", "r²SCAN+U can choose the wrong magnetic order, or give one to a crystal that really has none."], "structure": {"cell": {"a": 4.654, "c": 9.33}, "sites": [["Cr", "2a", 0, 0, 0], ["Sn", "2a", 0, 0, 0.3325], ["Sb", "2a", 0, 0, 0.666], ["O", "4c", 0.1884, 0.1884, 0.8322], ["O", "4c", 0.197, 0.197, 0.5044], ["O", "4c", 0.1973, 0.1973, 0.1627]], "relaxed_in": "r²SCAN+U (U = 1 eV on Cr)", "starting_structure": "a calculated one from the Materials Project"}, "values": {"filled_shells": {"Cr 3d": {"electrons_per_atom": 4.0, "centre_eV": -2.08, "lower_mark_eV": -5.2, "upper_mark_eV": -0.2}, "Sn 5s": {"electrons_per_atom": 0.6, "centre_eV": -7.27, "lower_mark_eV": -9.2, "upper_mark_eV": -4.4}, "Sn 5p": {"electrons_per_atom": 0.9, "centre_eV": -4.8, "lower_mark_eV": -6.7, "upper_mark_eV": -2.7}, "Sb 5s": {"electrons_per_atom": 0.7, "centre_eV": -8.84, "lower_mark_eV": -9.5, "upper_mark_eV": -6.0}, "Sb 5p": {"electrons_per_atom": 1.1, "centre_eV": -5.41, "lower_mark_eV": -6.8, "upper_mark_eV": -3.2}, "O 2p": {"electrons_per_atom": 5.0, "centre_eV": -3.3, "lower_mark_eV": -6.5, "upper_mark_eV": -1.3}}, "shares_within_0.3_eV_of_the_valence_band_top_percent": {"Cr 3d": 54, "O 2p": 42, "the rest": 3}, "shares_within_0.3_eV_of_the_conduction_band_bottom_percent": {"Sb 5s": 22, "O 2p": 21, "Sn 5s": 19, "Cr 3d": 1, "Sn 5p": 1, "the rest": 36}, "shares_of_the_highest_filled_state_percent": {"Cr 3d": 50, "O 2p": 47, "the rest": 2}, "shares_of_the_lowest_empty_state_percent": {"Sb 5s": 22, "Sn 5s": 19, "O 2p": 18, "the rest": 40}}, "ground_state": {"method": "r²SCAN+U", "program": "our DFT code", "energy_above_hull_meV_per_atom": 0, "magnetic_order": "antiferromagnetic"}, "run_times": {"this_property": ["Our DFT code, r²SCAN+U single point with density of states (36 atoms, 54 k-points, 432-point k-mesh for the density of states, spin-polarised): 5.0 min on 16 vCPUs (AMD EPYC)."]}}